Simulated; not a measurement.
{"formula": "K2NpO2Br4", "space_group": "C2/m", "property": "magnetic ground state among collinear orders", "method": {"name": "r²SCAN+rVV10", "program": "dft", "known_error": "On compounds of Ce, Yb and the actinides in our tests, it told rightly whether a magnet has a net moment or is an antiferromagnet in 29 of 41, and gave moments to 30 of 43 that have no magnetic order."}, "notes": ["The moments are spins alone, and a site's is that within a sphere whose radius is about 0.4 of its atom's shortest bond.", "The values with spin–orbit coupling rest on a further run, with no atom moved and the spins started along c. All the others leave it out. A small change in an actinide's spin doesn't show that the coupling matters little.", "A partly filled 5f shell has several states in r²SCAN, and a calculation can end in one that is up to 0.1 eV per atom above the lowest, with another gap and another ranking of the magnetic orders.", "The moments on neptunium are the spins alone, without the orbital moment, which opposes the spin and is usually as large or larger. The real moments on neptunium, and their order, may be quite different, or they may vanish.", "r²SCAN puts the filled 5f levels of neptunium too high and the empty ones too low, so the real gap may be much wider than r²SCAN's, as it was by 1.5 to 2 eV in our tests of three dioxides.", "With spin–orbit coupling a gap in r²SCAN+rVV10 is usually too narrow, so it needn't be nearer the real one than the gap without."], "caution": "Some of these results are doubtful; see the notes after them.", "values": {"magnetic_order": "antiferromagnetic", "kind_of_order_is_decided_in_this_method": true, "net_moment_μB_per_formula_unit": 0.0, "site_moments_μB": {"Np": [0.82, -0.82], "O": [0.04, -0.04]}, "with_spin_orbit": {"sizes_of_spin_moments_μB": {"Np": 0.75}}, "without_it_on_the_same_k_points": {"sizes_of_spin_moments_μB": {"Np": 0.82}}, "list_of_orders": [{"order": "the ground state's order (spins opposed in none of the Np–Np pairs at 5.60 Å and half at 6.95 Å)", "energy_meV_per_magnetic_atom": -0.5}, {"order": "spins opposed in all of the Np–Np pairs at 5.60 Å and half at 6.95 Å", "energy_meV_per_magnetic_atom": -0.5}, {"order": "spins opposed in none of the Np–Np pairs at 5.60 Å and all at 6.95 Å", "energy_meV_per_magnetic_atom": -0.1}, {"order": "spins opposed in all of the Np–Np pairs at 5.60 Å and all at 6.95 Å", "energy_meV_per_magnetic_atom": -0.1}, {"order": "parallel spins", "energy_meV_per_magnetic_atom": 0}]}, "structure": {"cell": {"a": 11.541, "b": 7.76, "c": 5.599, "beta": 90.07}, "sites": [["K", "4i", 0.3509, 0, 0.7457], ["Np", "2a", 0, 0, 0], ["O", "4i", 0.1114, 0, 0.2117], ["Br", "8j", 0.1188, 0.2616, 0.7527]], "relaxed_in": "r²SCAN+rVV10", "starting_structure": "a calculated one, made by putting other elements into a structure from the Materials Project or the Crystallography Open Database and relaxing it with the learned potential PET-OMat"}, "ground_state": {"method": "r²SCAN+rVV10", "program": "dft", "energy_above_hull_meV_per_atom": 22}, "notes_on_the_results": {"notes": ["By their coarse meshes of k-points, the list's energies can be several meV off.", "The lowest orders that were compared lie within 1 meV per magnetic atom of each other, so in this method the crystal would order only below about 10 K, if at all, unless other pairs of spins couple more strongly.", "Spins are parallel out to 5.60 Å, and opposed in half of the Np–Np pairs at 6.95 Å and in all at 7.76 Å. The spins form alternating (110) layers, 6.4 Å apart.", "This is the lowest state found from 11 collinear starts. The list's distances and energies, per Np, are from rougher runs with fewer k-points, on the structure relaxed from parallel spins. With the full k-points, and relaxed only where that promised a gain, this state lies 0.5 meV per Np below parallel spins. Relaxing this order promised next to no gain, so its structure is the one to which the parallel start relaxed. The list leaves out further states, from 0.0 up."]}}